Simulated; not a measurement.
{"formula": "Ca4Pd5P5", "space_group": "Cmcm", "property": "orbital make-up of the electronic states", "method": {"name": "r²SCAN, with Löwdin's projections of the states", "program": "our DFT code", "known_error": "In our tests on 61 crystals, our DFT code and VASP agreed within 0.05 eV on a centre and 1 point on a share nine times in ten, but another choice of orbitals often changes a share by 10 to 60% of itself, and typically moves a centre by 0.1 eV, or by 0.3 for an early metal's d and 0.7 for a metal's p."}, "notes": ["Our DFT code projects the states on free atoms' orbitals, made orthogonal by Löwdin's method, and our own script averages over energy, so counts and shares are approximate.", "A shell's centre is the mean energy of the middle 80% of its filled states, over all its element's atoms, and its marks are the means around their 10% and 90% points. Its count includes its share of the bonds, so a formally empty shell has one too.", "Energies are from the Fermi level, and states are counted down to −12 eV, or −17 for P 3p. A shell may have gaps between its marks, so its centre is a mean and needn't be a level. Weight in a distant band can pull a mark far out, and the centre too.", "Densities of states are of both spins, and are converged to about 5%, except beside narrow peaks and in dips. Those at the Fermi level are averaged over about 0.1 eV, so beside a steep edge they take in its tail.", "The rest of the states lies in shells that aren't named, such as most elements' outer s, or in no orbital, as between the atoms. Most metals' empty p shells aren't projected on, so their neighbours' counts and shares take in part of that weight.", "The empty d shell of Ca is projected on for the shares, and not for the counts.", "The d shell of Ca is wide enough to take in part of the neighbours' states, so its weight at the Fermi level can be too high."], "values": {"filled_shells": {"Pd 4d": {"electrons_per_atom": 9.3, "centre_eV": -3.49, "lower_mark_eV": -5.4, "upper_mark_eV": -1.7}, "P 3p": {"electrons_per_atom": 4.1, "centre_eV": -3.62, "lower_mark_eV": -6.1, "upper_mark_eV": -0.7}}, "states_at_the_fermi_level_per_eV_per_atom": 0.34, "mean_states_per_eV_per_atom_in_ranges_from_the_fermi_level": {"−1.5 to 0 eV": 0.49, "−0.3 to 0 eV": 0.39, "0 to 0.3 eV": 0.32, "0 to 1.5 eV": 0.26}, "shares_at_the_fermi_level_percent": {"P 3p": 43, "Pd 4d": 31, "Ca 3d": 17, "the rest": 9}, "states_at_the_fermi_level_per_eV_per_atom_of_its_element": {"Ca 3d": 0.2, "Pd 4d": 0.29, "P 3p": 0.42}}, "structure": {"cell": {"a": 4.086, "b": 31.148, "c": 8.186}, "sites": [["Ca", "8f", 0, 0.1939, 0.0054], ["Ca", "8f", 0, 0.4204, 0.5015], ["Pd", "4a", 0, 0, 0], ["Pd", "4c", 0, 0.1194, 0.25], ["Pd", "4c", 0, 0.4999, 0.25], ["Pd", "4c", 0, 0.7346, 0.25], ["Pd", "4c", 0, 0.8789, 0.25], ["P", "4c", 0, 0.0447, 0.25], ["P", "4c", 0, 0.2709, 0.25], ["P", "4c", 0, 0.3422, 0.25], ["P", "4c", 0, 0.6577, 0.25], ["P", "4c", 0, 0.9542, 0.25]], "relaxed_in": "r²SCAN", "starting_structure": "a calculated one from the Materials Project"}, "ground_state": {"method": "r²SCAN", "program": "our DFT code", "energy_above_hull_meV_per_atom": 1, "magnetic_order": "none"}, "notes_on_the_results": {"notes": ["Within 1.5 eV of the Fermi level the density of states, per eV and atom and averaged over about 0.1 eV, is highest (0.58) at −1.00 eV. Within 1.5 eV of the Fermi level it is lowest (0.17) at +0.60 eV."]}, "run_times": {"this_property": ["Our DFT code, r²SCAN single point with density of states, 2 runs (28 atoms, 405 k-points, 2,048-point k-mesh for the density of states): 16 to 19 min each on 16 vCPUs (AMD EPYC).", "Of these, the runs added for the analysis of the shells (methods run: r²SCAN) used 4.4 vCPU-hours.", "Of these, the runs added for the analysis of the Fermi level (methods run: r²SCAN) used 5.1 vCPU-hours.", "A calculation may also rest on runs that weren't added for it."]}}